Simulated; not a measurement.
{"formula": "KLaS2", "space_group": "R-3m", "property": "point defect", "of": {"defect": "La on K's site"}, "method": {"name": "HSE06 supercell at one k-point, with the atoms held where r²SCAN+rVV10 left them after a search in PBEsol, and corrected for its size, with a higher spin's energy counted from its closed shell's by a second code", "program": "VASP 6.6.1, with our DFT code for the band gap and the permittivities, our DFT code for the energy of a higher spin against its closed shell, and pydefect 0.10.1 for the correction", "known_error": "This sort of defect wasn't checked systematically, but donors' levels deeper than 0.1 eV were 0.3 eV from measured ones on average, and anion vacancies' 0.5 eV. None of those checks against measurement had a state whose energy was counted from its closed shell's by a second code, as one is here."}, "notes": ["Charges from +2 to 0 were calculated, in a supercell of 48 atoms whose images lie 11.5 Å apart. There, at one mean-value k-point, away from Γ, VASP relaxed nine defect structures with PBEsol, and then, with r²SCAN+rVV10, the best at each charge that the defect held. A relaxation stops, often at its first step in the second functional, once it is predicted to gain under 4 meV more in the first or 8 meV in the second, and that gain is counted. One that runs out of steps may have up to 50 meV left. The size correction (after Kumagai and Oba) uses a static permittivity of 7.2 to 13.9 by axis.", "VASP then ran HSE06 on four of the defect's structures and on the perfect cell, with the atoms held. Those are the states that were stable in r²SCAN or might become so, with any other spin that lay lowest in PBEsol but that neither of the two could hold, and the hybrid hasn't tested any other charge. The valence-band top is the perfect cell's highest level, moved by r²SCAN's step from its k-point to the true top, and the gap of 3.5 eV is HSE06's by our DFT code.", "The remaining notes are on the crystal's structure and ground state.", "The gap in r²SCAN+rVV10 is typically 20 to 30% too narrow, by our tests."], "caution": "Some of these results are doubtful; see the notes after them.", "structure": {"cell": {"a": 4.273, "c": 21.747}, "sites": [["K", "3a", 0, 0, 0], ["La", "3b", 0, 0, 0.5], ["S", "6c", 0, 0, 0.2374]], "relaxed_in": "r²SCAN+rVV10", "starting_structure": "a measured one from the Crystallography Open Database"}, "values": {"host_band_gap_eV": 3.49, "stable_charges": [2, 1, 0], "further_charges_may_be_stable": true, "transition_levels": [{"charges": "+2/+1", "above_valence_band_eV": null, "below_conduction_band_eV": null}, {"charges": "+1/0", "above_valence_band_eV": null, "below_conduction_band_eV": null}]}, "ground_state": {"method": "r²SCAN+rVV10", "program": "our DFT code", "energy_above_hull_meV_per_atom": 0, "magnetic_order": "none"}, "notes_on_the_results": {"notes": ["A carrier is widely spread in the hybrid. In so small a cell its exchange with itself and the size correction then make its level too deep, so that isn't settled.", "As the Fermi level rises through the gap, the defect's charge goes from +2 to +1, then 0. (+2/+1) isn't settled, and came out 3.00 eV above the valence-band top and 0.49 eV below the conduction-band bottom. (+1/0) isn't settled, and came out 3.25 eV above the valence-band top and 0.24 eV below the conduction-band bottom. No negative state was found to be stable in the gap.", "At a charge of +2, it has 6 S at 2.99 Å, where K had 6 S at 3.23 Å. At a charge of +1, with one unpaired electron, it has 6 S at 2.99 to 3.03 Å, where K had 6 S at 3.23 Å. At a charge of 0, with two unpaired electrons, it has 6 S at 3.00 Å, where K had 6 S at 3.23 Å.", "Where a closed shell's last filled and first empty orbitals lay close in energy and were at least partly localised, our DFT code relaxed it in r²SCAN+rVV10 both without spin and as a triplet. For the charge of 0, where they lay 0.09 eV apart, the triplet was then relaxed in VASP too, and there it lies 0.03 eV lower than the closed shell, and so takes its place. So the spin at 0 is unsure in r²SCAN+rVV10. Our DFT code then ran HSE06 on both spins, each held at its own structure in r²SCAN+rVV10. The higher spin's energy is VASP's for the closed shell plus our DFT code's difference, and its atoms' spins are our DFT code's, by Hirshfeld's partition. In HSE06 the triplet at 0 is 0.02 eV lower than the closed shell, and takes its place. That is too near for HSE06 to settle the spin. No state with opposed spins and no net moment was sought.", "At a charge of +1 and 0 a carrier has a wide orbital, which in so small a cell gains up to 0.10 eV too much by exchange with itself, so it may be bound that much less.", "Where La has a partly filled d or f shell, its levels are less sure, since its structures and spins come from semilocal functionals, and a hybrid too can misplace such a shell. Much of the conduction-band bottom lies on La, whose 4f levels r²SCAN+rVV10 misplaces, so the defect's levels are less sure than usual. No run was made at a negative charge, since the search stops where PBEsol shows no level of the defect's own for more electrons, so such a state isn't ruled out.", "Each charge's spin was chosen at a k-point that splits degenerate levels, and in PBEsol unless another came close there or a triplet was run as above, so a higher one may be the true one. Only the nearest neighbours are listed, so longer bonds may be left out.", "HSE06 often makes so wide a gap too narrow, by a few tenths of an eV or, in the widest, by over 2 eV, so levels may lie further from one edge or both than is given, and one just inside the true gap may be missed."]}, "run_times": {"this_property": ["Our DFT code, r²SCAN single point, 2 runs (4 atoms): 4 s (108 k-points) and 5 s (392 k-points) on 4 vCPUs (AMD EPYC).", "Our DFT code, r²SCAN single point with band energies, 2 runs (4 atoms, 108 k-points): 5 s (bands at 68 k-points) and 6 s (bands at 8 k-points) on 4 vCPUs (AMD EPYC).", "Our DFT code, HSE06 single point with band energies (4 atoms, 108 k-points, bands at 1 k-point): 20 s on 16 vCPUs (Intel Xeon).", "Our DFT code, r²SCAN single point with band energies (4 atoms, 196 k-points, bands at 4 k-points): 5 s on 4 vCPUs (Intel Xeon).", "Our DFT code, r²SCAN DFPT Γ-point phonons, permittivity and Born charges with their ground state (4 atoms, 108 k-points, further k-points of its own for the field's response): 33 s on 4 vCPUs (Intel Xeon).", "pydefect, finite-size charge corrections, 15 runs: 2 to 3 s each on 4 vCPUs, summing to 38 s.", "Our DFT code, r²SCAN+rVV10 relaxation of a supercell's atoms, to compare its spins, 2 runs (48 atoms, 1 k-point, 3 steps): 1.9 min and 1.9 min (spin-polarised) on 4 vCPUs (Intel Xeon).", "Our DFT code, HSE06 single point of a supercell, to compare its spins, 2 runs (48 atoms, 1 k-point): 42 s and 4.3 min (spin-polarised) on 4 vCPUs (Intel Xeon).", "Its runs, timed or not, include those on the perfect crystal, and the semilocal search for the defect's structures."]}}